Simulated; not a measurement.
{"formula": "MnNiCuGa", "space_group": "F-43m", "property": "orbital make-up of the electronic states", "method": {"name": "r²SCAN, with Löwdin's projections of the states", "program": "our DFT code", "known_error": "In our tests on 61 crystals, our DFT code and VASP agreed within 0.05 eV on a centre and 1 point on a share nine times in ten, but another choice of orbitals often changes a share by 10 to 60% of itself, and typically moves a centre by 0.1 eV, or by 0.3 for an early metal's d and 0.7 for a metal's p."}, "notes": ["Our DFT code projects the states on free atoms' orbitals, made orthogonal by Löwdin's method, and our own script averages over energy, so counts and shares are approximate.", "A shell's centre is the mean energy of the middle 80% of its filled states, over all its element's atoms, and its marks are the means around their 10% and 90% points. Its count includes its share of the bonds, so a formally empty shell has one too.", "Energies are from the Fermi level, and states are counted down to −12 eV, or −17 for Ga 4s and Ga 4p. A shell may have gaps between its marks, so its centre is a mean and needn't be a level. Weight in a distant band can pull a mark far out, and the centre too.", "Densities of states are of both spins, and are converged to about 5%, except beside narrow peaks and in dips. Those at the Fermi level are averaged over about 0.1 eV, so beside a steep edge they take in its tail.", "The rest of the states lies in shells that aren't named, such as most elements' outer s, or in no orbital, as between the atoms. Most metals' empty p shells aren't projected on, so their neighbours' counts and shares take in part of that weight.", "The remaining notes are on the crystal's structure and ground state.", "r²SCAN can give a metal moments that are too large, or that the real one lacks, and can choose the wrong order."], "values": {"filled_shells": {"Mn 3d": {"electrons_per_atom": 5.6, "centre_eV": -3.02, "lower_mark_eV": -4.8, "upper_mark_eV": -1.2}, "Ni 3d": {"electrons_per_atom": 8.9, "centre_eV": -2.02, "lower_mark_eV": -3.7, "upper_mark_eV": -0.9}, "Cu 3d": {"electrons_per_atom": 9.7, "centre_eV": -3.68, "lower_mark_eV": -4.7, "upper_mark_eV": -2.3}, "Ga 4s": {"electrons_per_atom": 1.3, "centre_eV": -7.58, "lower_mark_eV": -9.7, "upper_mark_eV": -2.6}, "Ga 4p": {"electrons_per_atom": 3.0, "centre_eV": -3.87, "lower_mark_eV": -6.7, "upper_mark_eV": -0.7}}, "states_at_the_fermi_level_per_eV_per_atom": 0.43, "mean_states_per_eV_per_atom_in_ranges_from_the_fermi_level": {"−1.5 to 0 eV": 0.67, "−0.3 to 0 eV": 0.46, "0 to 0.3 eV": 0.44, "0 to 1.5 eV": 0.36}, "shares_at_the_fermi_level_percent": {"Ni 3d": 27, "Mn 3d": 26, "Ga 4p": 23, "Cu 3d": 8, "Ga 4s": 3, "the rest": 13}, "states_at_the_fermi_level_per_eV_per_atom_of_its_element": {"Mn 3d": 0.44, "Ni 3d": 0.47, "Cu 3d": 0.13, "Ga 4s": 0.057, "Ga 4p": 0.4}}, "structure": {"cell": {"a": 5.835}, "sites": [["Mn", "4a", 0, 0, 0], ["Ni", "4c", 0.25, 0.25, 0.25], ["Cu", "4d", 0.75, 0.75, 0.75], ["Ga", "4b", 0.5, 0.5, 0.5]], "relaxed_in": "r²SCAN", "starting_structure": "a calculated one from the Open Quantum Materials Database"}, "ground_state": {"method": "r²SCAN", "program": "our DFT code", "energy_above_hull_meV_per_atom": 41, "magnetic_order": "ferromagnetic"}, "notes_on_the_results": {"notes": ["Within 1.5 eV of the Fermi level the density of states, per eV and atom and averaged over about 0.1 eV, is highest (1.76) at the lower end of that range. Within 1.5 eV of the Fermi level it is lowest (0.26) at +0.80 eV."]}, "run_times": {"this_property": ["Our DFT code, r²SCAN single point with density of states (4 atoms, 11×11×11 k-mesh, 19×19×19 k-mesh for the density of states, spin-polarised): 76 s on 4 vCPUs (Intel Xeon)."]}}